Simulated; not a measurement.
{"formula": "YbSi2O2N2", "space_group": "P1", "property": "band gap", "method": {"name": "HSE06, without phonons or spin–orbit coupling, but for the values that name the coupling", "program": "dft", "known_error": "In our tests on two compounds of divalent ytterbium, HSE06's gap without spin–orbit coupling was 0.3 and 0.85 eV narrower than the measured one."}, "notes": ["The change that spin–orbit coupling makes to the gap is from HSE06 made self-consistent with it.", "HSE06 puts ytterbium's filled 4f levels too high, so a gap that starts from them is too narrow, and far too narrow with the coupling.", "Coordinates of k are in the reciprocal axes of the conventional cell.", "The remaining notes are on the crystal's structure and ground state.", "r²SCAN binds trivalent Yb too weakly, by about 0.6 eV for each Yb atom beyond its usual error, and divalent YbCl₂ by 0.4, in our tests against measurement.", "r²SCAN puts ytterbium's filled 4f states too high, so the real gap may be much wider than r²SCAN's."], "structure": {"cell": {"a": 6.945, "b": 7.065, "c": 7.18, "alpha": 88.8, "beta": 85.22, "gamma": 75.53}, "sites": [["Yb", "1a", 0, 0, 0], ["Yb", "1a", 0.018, 0.0092, 0.5103], ["Yb", "1a", 0.4742, 0.1081, 0.2485], ["Yb", "1a", 0.4966, 0.1159, 0.7583], ["Si", "1a", 0.1354, 0.4442, 0.935], ["Si", "1a", 0.2219, 0.4489, 0.5203], ["Si", "1a", 0.3262, 0.6705, 0.1818], ["Si", "1a", 0.4093, 0.6725, 0.7703], ["Si", "1a", 0.6336, 0.4541, 0.4359], ["Si", "1a", 0.7124, 0.4507, 0.0203], ["Si", "1a", 0.8318, 0.6631, 0.6881], ["Si", "1a", 0.9123, 0.6659, 0.2702], ["O", "1a", 0.2247, 0.2247, 0.0072], ["O", "1a", 0.232, 0.2195, 0.5076], ["O", "1a", 0.2598, 0.8933, 0.2547], ["O", "1a", 0.2657, 0.889, 0.7551], ["O", "1a", 0.678, 0.233, 0.0064], ["O", "1a", 0.6896, 0.2318, 0.5105], ["O", "1a", 0.8026, 0.895, 0.2596], ["O", "1a", 0.8147, 0.8831, 0.7604], ["N", "1a", 0.0022, 0.6193, 0.4914], ["N", "1a", 0.1141, 0.6236, 0.1025], ["N", "1a", 0.2884, 0.4887, 0.7416], ["N", "1a", 0.399, 0.4964, 0.3535], ["N", "1a", 0.4989, 0.6327, 0.9904], ["N", "1a", 0.6154, 0.6294, 0.6089], ["N", "1a", 0.7807, 0.4952, 0.2404], ["N", "1a", 0.9, 0.4847, 0.8579]], "relaxed_in": "r²SCAN", "starting_structure": "a guess, made by putting other elements into another crystal's structure, and relaxing or resizing it with learned potentials"}, "values": {"band_gap_eV": 2.29, "gap_type": "direct", "valence_top_at": "Γ", "conduction_bottom_at": "Γ", "least_direct_gap_eV": 2.29, "band_gap_with_spin_orbit_eV": 1.68, "least_direct_gap_with_spin_orbit_eV": 1.68}, "ground_state": {"method": "r²SCAN", "program": "dft", "energy_above_hull_meV_per_atom": 25, "band_gap_eV": 0.24, "band_gap_with_spin_orbit_eV": 0.0, "magnetic_order": "none"}, "notes_on_the_results": {"notes": ["The valence bands are as high at the zone-boundary point k = (0, 0, 0.5), to within 0.01 eV.", "The remaining notes are on the crystal's structure and ground state.", "Spin–orbit coupling takes the ground state's density of states at the Fermi level from 0.00 to 1.02 per eV per atom."]}, "run_times": {"this_property": ["HSE06 single point with band energies (28 atoms, 48 k-points, bands at 4 k-points): 5.5 min on 32 vCPUs (Intel Xeon).", "HSE06 single point with band energies, 2 runs (28 atoms): 3.1 min (12 k-points, bands at 6 k-points) and 5.3 min (3×3×3 k-mesh, bands at 7 k-points) on 16 vCPUs (Intel Xeon).", "HSE06+SOC single point with band energies (28 atoms, 3×3×3 k-mesh, bands at 2 k-points): 40 min on 16 vCPUs (Intel Xeon).", "Together these used 16 vCPU-hours."]}}